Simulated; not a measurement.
{"series": "The ions of IrH2Fₙ, in the gas", "what_changes": "the number of F ligands, n", "about": "These values are gathered from the members' own records, and the series may have further members that aren't given here. A pair of members is compared in the methods that have both. The methods disagree on it if two put it in opposite orders, each by more than any stated margin, and it's otherwise too close to tell if one is within that margin. Signs are counted likewise. A percentage is null where the mean size is within the margin. Agreement between methods doesn't show that they're right.", "quantities": [{"quantity": "the vertical ionisation energy, in eV", "methods_and_checks": ["Single points in PySCF, in a triple-zeta basis with diffuse functions (quadruple zeta for CCSD(T)), on ωB97X-D3(BJ) structures, with a shared spin–orbit shift and, unless the value is vertical, zero-point energy. A member may never have been made. The check that follows covers only the members that are marked as within it. On 24 measured vertical ionisation energies of transition metals' compounds (d⁰ and d¹⁰ halides and oxides, metallocenes and two carbonyls), ωB97M-V is off by a mean of 0.22 eV (2.3%), which passes the limit of 5% that was set beforehand, as do its trends."], "members": [{"member": "IrH2", "ωB97M-V": 8.82, "PBE0-D3(BJ)": 8.82, "r²SCAN-D4": 8.84, "B2GP-PLYP-D3(BJ)": 8.87, "CCSD(T)": 8.83}, {"member": "IrH2F", "ωB97M-V": 9.6, "PBE0-D3(BJ)": 9.54, "r²SCAN-D4": 9.45, "B2GP-PLYP-D3(BJ)": 9.63, "CCSD(T)": 9.63}, {"member": "IrH2F2", "ωB97M-V": 10.28, "PBE0-D3(BJ)": 10.15, "r²SCAN-D4": 9.86, "B2GP-PLYP-D3(BJ)": 10.22, "CCSD(T)": 10.25}], "agreement": {"margin": 0.05, "all methods": {"on_each_member's_sign": {"agree": 3, "disagree": 0}, "on_each_pair's_order": {"agree": 3, "disagree": 0}}, "PBE0-D3(BJ) against ωB97M-V": {"on_each_member's_sign": {"agree": 3, "disagree": 0}, "on_each_pair's_order": {"agree": 3, "disagree": 0}, "mean_difference": -0.0633, "mean_absolute_difference_as_percent_of_the_mean_size": 0.7, "mean_absolute_difference_in_changes_between_members_as_percent_of_their_mean_size": 8.9}, "r²SCAN-D4 against ωB97M-V": {"on_each_member's_sign": {"agree": 3, "disagree": 0}, "on_each_pair's_order": {"agree": 3, "disagree": 0}, "mean_difference": -0.183, "mean_absolute_difference_as_percent_of_the_mean_size": 2.1, "mean_absolute_difference_in_changes_between_members_as_percent_of_their_mean_size": 30.1}, "B2GP-PLYP-D3(BJ) against ωB97M-V": {"on_each_member's_sign": {"agree": 3, "disagree": 0}, "on_each_pair's_order": {"agree": 3, "disagree": 0}, "mean_difference": 0.00667, "mean_absolute_difference_as_percent_of_the_mean_size": 0.5, "mean_absolute_difference_in_changes_between_members_as_percent_of_their_mean_size": 7.5}, "CCSD(T) against ωB97M-V": {"on_each_member's_sign": {"agree": 3, "disagree": 0}, "on_each_pair's_order": {"agree": 3, "disagree": 0}, "mean_difference": 0.00333, "mean_absolute_difference_as_percent_of_the_mean_size": 0.2, "mean_absolute_difference_in_changes_between_members_as_percent_of_their_mean_size": 4.1}}}, {"quantity": "the adiabatic ionisation energy, in eV", "methods_and_checks": ["Single points in PySCF, in a triple-zeta basis with diffuse functions (quadruple zeta for CCSD(T)), on ωB97X-D3(BJ) structures, with a shared spin–orbit shift and, unless the value is vertical, zero-point energy. A member may never have been made. Each ion has the lowest form that any start reached. Other isomers weren't searched for, and may lie lower. The check that follows covers only the members that are marked as within it. On 23 measured adiabatic ionisation energies of transition metals' compounds (small oxides, carbonyls, Cp compounds and three monofluorides), ωB97M-V is off by a mean of 0.22 eV (2.9%), which passes the limit of 5% that was set beforehand, as do its trends."], "members": [{"member": "IrH2", "ωB97M-V": 8.74, "PBE0-D3(BJ)": 8.77, "r²SCAN-D4": 8.8, "B2GP-PLYP-D3(BJ)": 8.8, "CCSD(T)": 8.78}, {"member": "IrH2F", "ωB97M-V": 9.48, "PBE0-D3(BJ)": 9.42, "r²SCAN-D4": 9.37, "B2GP-PLYP-D3(BJ)": 9.5, "CCSD(T)": 9.53}, {"member": "IrH2F2", "note": "IrH2F2⁺ has 1 stretched or broken Ir–H bond (2.80 Å) and 1 new F–H contact at a bonding distance (0.94 Å). So this value isn't comparable with an intact ion's.", "ωB97M-V": 9.42, "PBE0-D3(BJ)": 9.54, "r²SCAN-D4": 9.74, "B2GP-PLYP-D3(BJ)": 9.57, "CCSD(T)": 9.54}], "agreement": {"margin": 0.05, "all methods": {"on_each_member's_sign": {"agree": 3, "disagree": 0}, "on_each_pair's_order": {"agree": 2, "disagree": 1}}, "PBE0-D3(BJ) against ωB97M-V": {"on_each_member's_sign": {"agree": 3, "disagree": 0}, "on_each_pair's_order": {"agree": 2, "disagree": 1}, "mean_difference": 0.03, "mean_absolute_difference_as_percent_of_the_mean_size": 0.8, "mean_absolute_difference_in_changes_between_members_as_percent_of_their_mean_size": 24.3}, "r²SCAN-D4 against ωB97M-V": {"on_each_member's_sign": {"agree": 3, "disagree": 0}, "on_each_pair's_order": {"agree": 2, "disagree": 1}, "mean_difference": 0.09, "mean_absolute_difference_as_percent_of_the_mean_size": 1.8, "mean_absolute_difference_in_changes_between_members_as_percent_of_their_mean_size": 58.1}, "B2GP-PLYP-D3(BJ) against ωB97M-V": {"on_each_member's_sign": {"agree": 3, "disagree": 0}, "on_each_pair's_order": {"agree": 2, "disagree": 1}, "mean_difference": 0.0767, "mean_absolute_difference_as_percent_of_the_mean_size": 0.8, "mean_absolute_difference_in_changes_between_members_as_percent_of_their_mean_size": 17.6}, "CCSD(T) against ωB97M-V": {"on_each_member's_sign": {"agree": 3, "disagree": 0}, "on_each_pair's_order": {"agree": 2, "disagree": 0, "too_close_to_tell": 1}, "mean_difference": 0.07, "mean_absolute_difference_as_percent_of_the_mean_size": 0.8, "mean_absolute_difference_in_changes_between_members_as_percent_of_their_mean_size": 10.8}}}, {"quantity": "the adiabatic electron affinity, in eV", "methods_and_checks": ["Single points in PySCF, in a triple-zeta basis with diffuse functions (quadruple zeta for CCSD(T)), on ωB97X-D3(BJ) structures, with a shared spin–orbit shift and, unless the value is vertical, zero-point energy. A member may never have been made. Each ion has the lowest form that any start reached. Other isomers weren't searched for, and may lie lower. The check that follows covers only the members that are marked as within it. On 36 measured adiabatic electron affinities of transition metals' compounds (mostly oxides and carbonyls, with only two halides), ωB97M-V is off by a mean of 0.20 eV (9.8%), which passes the limit of 12% that was set beforehand, as do its trends."], "members": [{"member": "IrH2", "note": "The methods disagree on the spin of IrH2⁻: the triplet is lower in ωB97M-V, by up to 0.03 eV. The relaxed IrH2⁻ is taken as the singlet in every method.", "ωB97M-V": 0.74, "PBE0-D3(BJ)": 0.82, "r²SCAN-D4": 0.91, "B2GP-PLYP-D3(BJ)": 1.02, "CCSD(T)": 1.07}, {"member": "IrH2F", "ωB97M-V": 2.27, "PBE0-D3(BJ)": 2.26, "r²SCAN-D4": 2.28, "B2GP-PLYP-D3(BJ)": 2.37, "CCSD(T)": 2.37}, {"member": "IrH2F2", "ωB97M-V": 2.36, "PBE0-D3(BJ)": 2.21, "r²SCAN-D4": 2.11, "B2GP-PLYP-D3(BJ)": 2.36, "CCSD(T)": 2.41}], "agreement": {"margin": 0.05, "all methods": {"on_each_member's_sign": {"agree": 3, "disagree": 0}, "on_each_pair's_order": {"agree": 2, "disagree": 1}}, "PBE0-D3(BJ) against ωB97M-V": {"on_each_member's_sign": {"agree": 3, "disagree": 0}, "on_each_pair's_order": {"agree": 2, "disagree": 0, "too_close_to_tell": 1}, "mean_difference": -0.0267, "mean_absolute_difference_as_percent_of_the_mean_size": 4.5, "mean_absolute_difference_in_changes_between_members_as_percent_of_their_mean_size": 14.2}, "r²SCAN-D4 against ωB97M-V": {"on_each_member's_sign": {"agree": 3, "disagree": 0}, "on_each_pair's_order": {"agree": 2, "disagree": 1}, "mean_difference": -0.0233, "mean_absolute_difference_as_percent_of_the_mean_size": 8.0, "mean_absolute_difference_in_changes_between_members_as_percent_of_their_mean_size": 25.9}, "B2GP-PLYP-D3(BJ) against ωB97M-V": {"on_each_member's_sign": {"agree": 3, "disagree": 0}, "on_each_pair's_order": {"agree": 2, "disagree": 0, "too_close_to_tell": 1}, "mean_difference": 0.127, "mean_absolute_difference_as_percent_of_the_mean_size": 7.1, "mean_absolute_difference_in_changes_between_members_as_percent_of_their_mean_size": 17.3}, "CCSD(T) against ωB97M-V": {"on_each_member's_sign": {"agree": 3, "disagree": 0}, "on_each_pair's_order": {"agree": 2, "disagree": 0, "too_close_to_tell": 1}, "mean_difference": 0.16, "mean_absolute_difference_as_percent_of_the_mean_size": 8.9, "mean_absolute_difference_in_changes_between_members_as_percent_of_their_mean_size": 17.3}}}, {"quantity": "the peak of the total cross section for ionisation by electrons, in Å²", "methods_and_checks": ["The binary-encounter-Bethe (BEB) model, on PySCF's Hartree–Fock orbitals with its threshold moved to DFT's ionisation energy, or on G₀W₀'s levels from ωB97X-D3(BJ). Both have core potentials beyond Ne. On 1 measured peak cross section of a transition metal's compound, BEB on Hartree–Fock's levels is off by 0.30 Å² (2.0%), but that is too few to judge."], "members": [{"member": "IrH2", "BEB on Hartree–Fock's levels": 7.87, "BEB on G₀W₀'s levels": 8.93}, {"member": "IrH2F", "BEB on Hartree–Fock's levels": 7.58, "BEB on G₀W₀'s levels": 8.82}, {"member": "IrH2F2", "BEB on Hartree–Fock's levels": 7.52, "BEB on G₀W₀'s levels": 9.25}], "agreement": {"BEB on G₀W₀'s levels against BEB on Hartree–Fock's levels": {"on_each_member's_sign": {"agree": 3, "disagree": 0}, "on_each_pair's_order": {"agree": 1, "disagree": 2}, "mean_difference": 1.34, "mean_absolute_difference_as_percent_of_the_mean_size": 17.5, "mean_absolute_difference_in_changes_between_members_as_percent_of_their_mean_size": 191.4}}}, {"quantity": "the mean static electronic polarisability, in Å³", "methods_and_checks": ["ωB97M-V without its VV10 term, in PySCF, with all electrons in x2c-TZVPPall and diffuse functions. The polarisability is the electronic part alone, from the dipole in small static fields. The check that follows covers only the members that are marked as within it. On 16 measured polarisabilities (of hydrides, halides, three metallocenes and OsO4), ωB97M-V is off by a mean of 0.31 Å³ (3.6%), which passes the limit of 6% that was set beforehand, as do its trends."], "members": [{"member": "IrH2", "ωB97M-V": 5.78}, {"member": "IrH2F", "ωB97M-V": 5.71}, {"member": "IrH2F2", "ωB97M-V": 5.65}]}]}